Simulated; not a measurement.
{"formula": "CrSbSe4", "space_group": "C2/m", "property": "band gap", "method": {"name": "HSE06, without phonons or spin–orbit coupling", "program": "dft", "known_error": "In our tests HSE06 left no gap in two magnets that are measured to have one of about 1 eV or more."}, "notes": ["The calculation keeps the crystal's symmetry, so it could miss a gap that needs orbitals or charges to order, or atoms to pair.", "The remaining notes are on the crystal's structure and ground state.", "Without a U, r²SCAN+rVV10 can turn an insulating sulfide or selenide with moments into a metal, as r²SCAN did GaV₄S₈ in our tests, though most such metals had no gap in HSE06 either.", "r²SCAN+rVV10 can give a metal moments that are too large, or that the real one lacks, and can choose the wrong order."], "caution": "The crystal's structure or ground state is in some doubt; see the notes after the results.", "structure": {"cell": {"a": 12.101, "b": 3.723, "c": 6.45, "beta": 99.22}, "sites": [["Cr", "2a", 0, 0, 0], ["Sb", "2d", 0, 0.5, 0.5], ["Se", "4i", 0.1285, 0, 0.3509], ["Se", "4i", 0.3808, 0, 0.1168]], "relaxed_in": "r²SCAN+rVV10", "starting_structure": "a calculated one from the Alexandria database"}, "values": {"band_gap_eV": 0.0}, "ground_state": {"method": "r²SCAN+rVV10", "program": "dft", "energy_above_hull_meV_per_atom": 18, "band_gap_eV": 0.0, "band_gap_with_spin_orbit_eV": 0.0, "magnetic_order": "antiferromagnetic", "kind_of_order_is_decided_in_this_method": false}, "notes_on_the_results": {"notes": ["The remaining notes are on the crystal's structure and ground state.", "The magnetic order is undecided, since the lowest states are too close to rank with confidence."]}, "run_times": {"this_property": ["HSE06 single point with band energies, 2 runs (24 atoms, 27 k-points, bands at 5 k-points, spin-polarised): 13 to 15 min each on 32 vCPUs (AMD EPYC).", "PBEsol+U single point, 6 runs (24 atoms, 12 k-points, spin-polarised): 14 to 23 s each on 4 vCPUs (AMD EPYC), summing to 1.8 min.", "PBEsol+U search for the lowest filling of the orbitals (24 atoms, 12 k-points, spin-polarised, light settings): 51 s on 4 vCPUs (AMD EPYC).", "Together these used 15 vCPU-hours."]}}